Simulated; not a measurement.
{"formula": "YBiO4", "space_group": "P2_1/c", "property": "Seebeck coefficient against doping and temperature", "of": {"carriers": "electrons"}, "method": {"name": "Boltzmann equation at a constant relaxation time, on r²SCAN's bands with spin–orbit coupling", "program": "The DFT code and BoltzTraP2 26.3.1", "known_error": "In our only tests with gaps over 1 eV in r²SCAN, on three oxides and TiCoSb, whose gaps reach 2.2 eV, it fell short of all 14 measured coefficients, typically by a third."}, "notes": ["BoltzTraP2 interpolated the bands from 139 k-points that symmetry leaves distinct, and misses further points near the edges by about 2 meV.", "Each mass is that of one parabolic band with as many electrons and the same conductivity or Seebeck coefficient.", "The values without an axis are for grains of all orientations side by side. In so low a symmetry the axes are the conductivity's principal ones, which are found anew at each doping and temperature.", "While one sign of carrier conducts, the coefficient depends on how the relaxation time changes with energy, and not on its length. The second set of values has scattering in proportion to the density of states, which in doped crystals missed measurements by more, nearly always falling short, and sometimes had the wrong sign.", "The highest power factor is sought among the dopings of 10¹⁷ to 10²¹ per cm³ that give the coefficient the carriers' own sign, and leave the Fermi level within 0.5 eV of the gap.", "Doping only moves the Fermi level in the static crystal's bands, which is crude at 10²¹ per cm³. Phonon drag and polarons are left out, and whether the crystal can be so doped or so heated isn't calculated.", "The remaining notes are on the crystal's structure and ground state.", "The gap in r²SCAN is typically 20 to 30% too narrow, by our tests."], "caution": "Some of these results are doubtful; see the notes after them.", "structure": {"cell": {"a": 7.716, "b": 5.446, "c": 7.712, "beta": 96.36}, "sites": [["Y", "4e", 0.1343, 0.2315, 0.3858], ["Bi", "4e", 0.3389, 0.7275, 0.1795], ["O", "4e", 0.1085, 0.5074, 0.1663], ["O", "4e", 0.1623, 0.0037, 0.112], ["O", "4e", 0.3296, 0.5941, 0.9249], ["O", "4e", 0.419, 0.0986, 0.8215]], "relaxed_in": "r²SCAN", "starting_structure": "a calculated one from the Alexandria database"}, "values": {"net_doping_per_cm3": [1e+18, 1e+19, 1e+20, 1e+21], "seebeck_coefficient_microvolt_per_K": {"300 K": [-389, -201, -65, -24], "600 K": [-485, -290, -122, -42], "900 K": [-545, -349, -170, -60]}, "seebeck_coefficient_with_scattering_by_density_of_states_microvolt_per_K": {"300 K": [-333, -150, -29, 14], "600 K": [-423, -229, -65, 15], "900 K": [-476, -280, -99, 8]}, "seebeck_coefficient_by_axis_microvolt_per_K": {"best conducting": {"300 K": [-388, -204, -69, -36], "600 K": [-492, -297, -132, -61], "900 K": [-559, -364, -187, -82]}, "second": {"300 K": [-392, -199, -63, -28], "600 K": [-480, -286, -117, -42], "900 K": [-537, -341, -162, -58]}, "third": {"300 K": [-388, -199, -62, 24], "600 K": [-481, -286, -115, 22], "900 K": [-535, -339, -154, 13]}}, "conductivity_over_relaxation_time_1e18_per_ohm_m_s": {"300 K": [0.059, 0.58, 4.9, 23], "600 K": [0.052, 0.51, 4.5, 23], "900 K": [0.045, 0.45, 4.0, 22]}, "conductivity_over_relaxation_time_by_axis_1e18_per_ohm_m_s": {"best conducting": {"300 K": [0.062, 0.61, 5.4, 37], "600 K": [0.057, 0.56, 5.2, 36], "900 K": [0.052, 0.51, 4.8, 35]}, "second": {"300 K": [0.062, 0.61, 5.0, 23], "600 K": [0.054, 0.53, 4.5, 22], "900 K": [0.045, 0.45, 3.9, 20]}, "third": {"300 K": [0.052, 0.51, 4.2, 11], "600 K": [0.046, 0.45, 3.8, 11], "900 K": [0.038, 0.38, 3.3, 9.9]}}, "undoped_seebeck_coefficient_microvolt_per_K": {"900 K": -698}, "undoped_seebeck_coefficient_with_scattering_by_density_of_states_microvolt_per_K": {"900 K": -747}, "undoped_seebeck_coefficient_by_axis_microvolt_per_K": {"best conducting": {"900 K": -642}, "second": {"900 K": -734}, "third": {"900 K": -735}}, "undoped_conductivity_over_relaxation_time_1e18_per_ohm_m_s": {"900 K": 0.002}, "undoped_conductivity_over_relaxation_time_by_axis_1e18_per_ohm_m_s": {"best conducting": {"900 K": 0.0024}, "second": {"900 K": 0.002}, "third": {"900 K": 0.0017}}, "undoped_carriers_of_each_sign_per_cm3": {"900 K": 4.1e+16}, "fermi_level_above_the_conduction_band_bottom_eV": {"300 K": [-0.05, 0.02, 0.15, 0.48], "600 K": [-0.16, -0.04, 0.13, 0.47], "900 K": [-0.3, -0.12, 0.1, 0.45]}, "conductivity_mass_in_electron_masses": {"300 K": [0.48, 0.49, 0.58, 1.2], "600 K": [0.54, 0.55, 0.63, 1.2], "900 K": [0.62, 0.63, 0.71, 1.3]}, "seebeck_mass_in_electron_masses": {"300 K": [0.44, 0.45, 0.48, 0.79], "600 K": [0.47, 0.47, 0.5, 0.7], "900 K": [0.5, 0.5, 0.53, 0.68]}, "highest_power_factor_over_relaxation_time_1e10_W_per_m_K2_s": {"300 K": 2.6, "600 K": 6.8, "900 K": 12}, "doping_at_that_power_factor_per_cm3": {"300 K": 2e+19, "600 K": 7e+19, "900 K": 1e+20}, "seebeck_coefficient_at_that_power_factor_microvolt_per_K": {"300 K": -138, "600 K": -141, "900 K": -145}, "gap_of_these_bands_eV": 1.41}, "ground_state": {"method": "r²SCAN", "program": "dft", "energy_above_hull_meV_per_atom": 0, "magnetic_order": "none"}, "notes_on_the_results": {"notes": ["The bands have a gap of 1.41 eV, against a gap of 1.39 eV without spin–orbit coupling.", "Within 0.3 eV of their bottom, the conduction bands have minima at Γ (one valley).", "The undoped values hang on the gap, and the coefficient above all on the assumption that electrons and holes have the same relaxation time. At 900 K they hold only for a perfect crystal, since a real one's defects can outnumber so few carriers. At 900 K the coefficient can be tens of μV/K off, since the sums count no state over 18 kT from the Fermi level. At 300 and 600 K the gap is too wide for the sums to give them."]}, "run_times": {"this_property": ["r²SCAN+SOC single point with band energies, 3 runs (24 atoms, 32 k-points): from 19 s (bands at 42 k-points) to 91 s (bands at 93 k-points) on 16 vCPUs, summing to 2.2 min.", "BoltzTraP2, band interpolation and Boltzmann transport (24 atoms, 22 bands, 139 irreducible k-points): 6 s on 4 vCPUs (Intel Xeon).", "BoltzTraP2, band interpolation and search for valleys (24 atoms, 22 bands, 139 irreducible k-points): 2 s on 4 vCPUs (Intel Xeon).", "Together these used 35 vCPU-minutes."]}}